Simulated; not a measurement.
{"formula": "K2Np2Se5", "space_group": "Cmce", "property": "Mössbauer parameters", "of": {"nucleus": "237Np"}, "method": {"name": "r²SCAN+rVV10", "program": "dft", "known_error": "In our tests its isomer shifts missed 6 measured ones by 6 mm/s on average, of a range of 92."}, "notes": ["The parameters are for atoms at rest. They are calculated with harder PAW data than usual. Velocities are for the γ ray of 59.54 keV. The coupling is eQVzz, for the ground level's tabulated quadrupole moment Q of +3886 mb (Stone, IAEA, INDC(NDS)-0833, 2021).", "The isomer shift is against NpAl₂, from the density at the nucleus by a straight line that is fitted to the measured shifts of 6 sites. So few sites, of which only one is in a metal, make the known error itself unsure. The one of Np(VI) was missed by 16 mm/s when it was left out of the fit. We haven't compared this nucleus's calculated couplings with measured ones.", "Spin–orbit coupling is left out, which can move the gradients at and beside Np. In our tests it moved some heavy elements' by next to nothing, and Bi's in Bi₂Se₃ by over half.", "The gradients are those of the magnetic state, whose order, uneven filling of the orbitals or slight distortion can give a site a gradient or an asymmetry that the structure's symmetry forbids.", "The remaining notes are on the crystal's structure and ground state.", "A partly filled 5f shell has several states in r²SCAN, and a calculation can end in one that is up to 0.1 eV per atom above the lowest, with another gap and another ranking of the magnetic orders.", "The ground state's moments on neptunium are the spins alone, without the orbital moments that spin–orbit coupling brings. The real moments on neptunium, and their order, may be quite different, or they may vanish.", "r²SCAN puts the filled 5f levels of neptunium too high and the empty ones too low, which can close a gap, and then makes its magnetic order unreliable.", "r²SCAN+rVV10 can give a metal moments that are too large, or that the real one lacks, and can choose the wrong order."], "caution": "The crystal's structure or ground state is in some doubt; see the notes after the results.", "values": {"sites": {"Np": {"isomer_shift_mm_per_s": 4, "quadrupole_coupling_mm_per_s": null}}}, "structure": {"cell": {"a": 15.739, "b": 7.92, "c": 7.995}, "sites": [["K", "8d", 0.2054, 0, 0], ["Np", "8f", 0, 0.1702, 0.3511], ["Se", "4a", 0, 0, 0], ["Se", "16g", 0.1145, 0.1459, 0.6461]], "relaxed_in": "r²SCAN+rVV10", "starting_structure": "a calculated one from the Alexandria database"}, "ground_state": {"method": "r²SCAN+rVV10", "program": "dft", "energy_above_hull_meV_per_atom": 63, "magnetic_order": "ferromagnetic", "kind_of_order_is_decided_in_this_method": false}, "notes_on_the_results": {"notes": ["At Np the calculation gives a quadrupole coupling eQVzz of −17.58 mm/s, from Vzz = −8.99 at 42° to its shortest bond (to Se) and η = 0.69, with Vzz in 10²¹ V/m².", "No quadrupole coupling is given as a value, since the f shell may be partly filled, and this calculation can't be relied on for which of its orbitals are filled.", "No hyperfine field is given, since at Np it usually comes mostly from the 5f electrons' orbital moment, which needs spin–orbit coupling.", "The remaining notes are on the crystal's structure and ground state.", "The magnetic order is undecided, since the lowest states are too close to rank with confidence.", "The ground state's bands, in r²SCAN+rVV10, touch or overlap only slightly, and that functional can close a real gap.", "Spin–orbit coupling takes the ground state's density of states at the Fermi level from 0.06 to 0.13 per eV per atom."]}, "run_times": {"this_property": ["r²SCAN+rVV10 single point with electric field gradients (18 atoms, 384 k-points, spin-polarised, 800 eV cutoff): 6.5 min on 32 vCPUs (Intel Xeon).", "r²SCAN+rVV10 single point with electric field gradients (18 atoms, 200 k-points, spin-polarised, 800 eV cutoff): 12 min on 16 vCPUs (Intel Xeon).", "Together these used 6.7 vCPU-hours."]}}